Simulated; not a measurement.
{"formula": "AgCuPO4", "space_group": "I-4", "property": "electric field gradients and quadrupole couplings", "method": {"name": "r²SCAN+U (U = 3 eV on Cu)", "program": "dft", "known_error": "In our tests on 74 crystals, none a known magnet or with a U, 83 quadrupole couplings lay typically 10% from the measured ones, but small ones can be far off, and in four salts with nearly degenerate d orbitals Fe's Mössbauer splittings were mostly 1.6 to 3 times too large."}, "notes": ["The gradients are for atoms at rest. Vzz is the tensor's principal value of largest size. A coupling is the size of eQVzz/h, for the isotope's tabulated quadrupole moment Q (Stone, IAEA, INDC(NDS)-0833, 2021).", "The gradients are those of the magnetic state, whose order, uneven filling of the orbitals or slight distortion can give a site a gradient or an asymmetry that the structure's symmetry forbids. Where it makes a site's atoms differ, the largest is given. An NQR line leaves out the hyperfine field of that order, which would split it.", "The remaining notes are on the crystal's structure and ground state.", "In our tests on ten oxides and oxychlorides of divalent Cu, the gap in r²SCAN with a U missed measured ones by 0.4 eV on average, and was from 1.0 too narrow to 0.4 too wide.", "r²SCAN+U can choose the wrong magnetic order, or give one to a crystal that really has none.", "Where Cu is beyond divalent, the gap and the moments can be false: r²SCAN with a U gave both to LaCuO₃, whose films are paramagnetic metals (Wang et al., arXiv:2504.07369, 2025)."], "caution": "Some of these results are doubtful; see the notes after them.", "structure": {"cell": {"a": 5.514, "c": 5.956}, "sites": [["Ag", "2a", 0, 0, 0], ["Cu", "2b", 0, 0, 0.5], ["P", "2c", 0, 0.5, 0.25], ["O", "8g", 0.131, 0.3085, 0.3958]], "relaxed_in": "r²SCAN+U (U = 3 eV on Cu)", "starting_structure": "a calculated one from the Alexandria database"}, "values": {"sites": {"Ag": {"Vzz_1e21_V_per_m2": 13.0, "asymmetry": 0.0}, "Cu": {"Vzz_1e21_V_per_m2": -17.2, "asymmetry": 0.0, "Vzz_axis": "along c", "isotope": "63Cu", "quadrupole_coupling_size_MHz": 91.4, "highest_NQR_line_MHz": 45.7}, "P": {"Vzz_1e21_V_per_m2": 0.068, "asymmetry": 0.37}, "O": {"Vzz_1e21_V_per_m2": 8.66, "asymmetry": 0.83, "isotope": "17O", "quadrupole_coupling_size_MHz": 5.36, "highest_NQR_line_MHz": 1.46}}}, "ground_state": {"method": "r²SCAN+U", "program": "dft", "energy_above_hull_meV_per_atom": 36, "magnetic_order": "antiferromagnetic"}, "notes_on_the_results": {"notes": ["By Löwdin's projections, Cu's d orbitals hold 9.25 electrons, and dxy + dx²−y² − (dxz + dyz)/2 − dz² is −0.67, with z along the axis of Vzz. These counts move charge from anions to cations, so they compare only between sites with like neighbours, and to about 0.03 electron. A positive imbalance makes Vzz more positive, but uneven p orbitals, which aren't counted, often outweigh it.", "Where the asymmetry is near 1, Vzz's sign and axis say little.", "The remaining notes are on the crystal's structure and ground state.", "Another structure of this formula, a measured one (COD 4332531) in space group P2_1/c, lies 31 meV per atom below the crystal.", "The electrons with a U may settle in several states, and this is the lowest that a search found in this cell."]}, "run_times": {"this_property": ["r²SCAN+U single point with electric field gradients (28 atoms, 128 k-points, spin-polarised): 40 s on 16 vCPUs (AMD EPYC).", "r²SCAN+U single point (28 atoms, 128 k-points, spin-polarised): 47 s on 16 vCPUs (AMD EPYC).", "Together these used 23 vCPU-minutes."]}}